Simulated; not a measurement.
{"formula": "ZrRh6Al5", "space_group": "Cmmm", "property": "optical response and colour of a metal", "method": {"name": "r²SCAN", "program": "dft", "known_error": "In our tests on 21 metals, its reflectance near 633 nm missed the measured one by 4 percentage points in the median, but by 19 to 28 in copper, TiN and AuAl₂, and in an earlier test by 38 in VN."}, "notes": ["The spectrum is that of independent particles, without local fields or spin–orbit coupling. The free electrons' damping isn't calculated, but taken as 0.1 eV. The transitions between bands are smeared by 0.1 eV, and their lifetimes, which would smooth peaks and dips, are left out.", "A reflectance is a flat surface's at normal incidence, and the colour is that of its mirror reflection in daylight. They and ε are means over polarisations. The film is free-standing and has that mean ε, and the sunlight is AM1.5G. The sphere is far smaller than the wavelength, and a value for a range is a mean over photon energy.", "The lowest plasmon is taken as the first energy at which ε₁ rises through zero with an ε₂ under 2, or under 5 if that zero is sharp. The strongest peak of energy loss can lie far higher. Over 8 eV ε₁ often grazes zero, so the plasmon can be many eV wide, and another zero could have counted. Its energy hasn't been tested against measurement."], "values": {"unscreened_plasma_energy_of_free_electrons_eV": 3.71, "least_unscreened_plasma_energy_over_polarisations_eV": 2.87, "polarisation_of_plasmon_and_onset": "along c", "lowest_plasmon_eV": 19.48, "interband_onset_eV": null, "reflectance_percent": {"450 nm": 43, "550 nm": 44, "633 nm": 48, "650 nm": 48}, "permittivity_at_633_nm": {"ε1": 3.5, "ε2": 17}, "interband_ε2": {"0.5 eV": 38, "0.75 eV": 29, "1 eV": 26, "1.25 eV": 23, "1.5 eV": 18, "2 eV": 16, "3 eV": 14, "5 eV": 9.1}, "colour_CIELAB": {"L*": 73, "a*": 2, "b*": 2, "C*": 3}, "sunlight_absorbed_by_an_opaque_piece_percent": 49, "daylight_through_a_10_nm_film_percent": 30, "width_of_hyperbolic_range_eV": 0.0, "absorption_of_a_small_sphere_in_water_um2_per_um3": {"400 to 700 nm": 14, "700 to 1350 nm": 5.9}, "mean_interband_ε2_from_800_to_2500_nm": 26}, "structure": {"cell": {"a": 4.227, "b": 12.687, "c": 6.278}, "sites": [["Zr", "2a", 0, 0, 0], ["Rh", "4l", 0, 0.5, 0.2632], ["Rh", "8n", 0, 0.1695, 0.2573], ["Al", "2d", 0, 0, 0.5], ["Al", "4i", 0, 0.3287, 0], ["Al", "4j", 0, 0.3344, 0.5]], "relaxed_in": "r²SCAN", "starting_structure": "a calculated one from the Alexandria database"}, "ground_state": {"method": "r²SCAN", "program": "dft", "energy_above_hull_meV_per_atom": 28, "magnetic_order": "none"}, "notes_on_the_results": {"notes": ["The free electrons' plasma energy is 3.71 eV (3.4 along a, 2.9 along b and 4.6 along c). The plasmon is given for light polarised along c, where the crystal conducts best. That polarisation's ε₁ first rises through zero at 2.04 eV, but with an ε₂ of 14 that is too damped to count as a plasmon. The lowest zero that is sharp, or has little loss, is the plasmon at 19.48 eV.", "For light polarised along c, the ε₂ of the transitions between bands is already over 1 at 0.3 eV, the lowest energy that is looked at, so no onset is given. A clear window, in which it stays under 1 just above the plasmon, is looked for only where the plasmon lies under 5 eV.", "At 633 nm, by axis, ε is 5.9 + 16i along a, 4.9 + 18i along b and −0.26 + 16i along c. Depending on the polarisation, it reflects 46% along a, 48% along b and 50% along c, a contrast of 4 points.", "The absorption of a small sphere of it in water has no strong, clear peak between 0.5 and 5 eV, but rises to 47 μm² per μm³ by 5 eV. The sphere's plasmon needs ε₁ near −3.5 and a small ε₂.", "From 0.64 eV to 2.04 eV, ε₁ is negative for one polarisation and positive for another, and that is the widest of several such stretches. But to count as hyperbolic it has to be larger in size than ε₂ in both, and no such range is 0.05 eV wide. Within that stretch it comes nearest at 1.17 eV, where ε is 4.6 + 20i along a, 12 + 28i along b and −13 + 30i along c."]}, "run_times": {"this_property": ["r²SCAN single point with independent-particle optics (12 atoms, 360 k-points, 180-point k-mesh for the optics, 154 bands, k·p interpolation between the k-points): 2.0 min on 4 vCPUs (AMD EPYC)."]}}